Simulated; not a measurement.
{"formula": "CsPO2N2H4", "space_group": "P4_32_12", "property": "effective masses", "method": {"name": "r²SCAN without spin–orbit coupling or phonons, as the bare bands' conductivity masses, averaged over each edge's carriers at 300 K", "program": "The DFT code and BoltzTraP2 26.3.1", "known_error": "We have no test on bands as narrow as its holes', whose masses depend strongly on the functional, and whose real carriers often hop as small polarons, while in our tests the electrons' masses of 12 semiconductors were 8% off HSE06's."}, "notes": ["A carrier's mass is the harmonic mean over directions.", "The distance to the next band is the least at one k-point, among the states within 0.1 eV of the edge.", "The remaining notes are on the crystal's structure and ground state.", "The gap in r²SCAN is typically 20 to 30% too narrow, by our tests."], "structure": {"cell": {"a": 5.603, "c": 15.452}, "sites": [["Cs", "4a", 0.1421, 0.1421, 0], ["P", "4a", 0.6015, 0.6015, 0], ["O", "8b", 0.1354, 0.1458, 0.7931], ["N", "8b", 0.1344, 0.691, 0.1717], ["H", "8b", 0.0173, 0.3726, 0.441], ["H", "8b", 0.2139, 0.2177, 0.6136]], "relaxed_in": "r²SCAN", "starting_structure": "a calculated one from the Materials Project"}, "values": {"electron_mass_mₑ": 0.45, "electron_masses_by_direction_mₑ": {"in the ab plane": 0.46, "along c": 0.45}, "electron_density_of_states_mass_mₑ": 0.45, "effective_density_of_conduction_states_at_300_K_per_cm3": 7.6e+18, "conduction_bottom_at": "Γ", "distance_to_the_next_conduction_band_eV": 0.6, "hole_mass_mₑ": 3.3, "hole_masses_by_direction_mₑ": {"in the ab plane": 4.0, "along c": 2.4}, "hole_density_of_states_mass_mₑ": 3.1, "effective_density_of_valence_states_at_300_K_per_cm3": 1.4e+20, "valence_top_at": "Γ", "distance_to_the_next_valence_band_eV": 0.0}, "ground_state": {"method": "r²SCAN", "program": "dft", "energy_above_hull_meV_per_atom": 0, "magnetic_order": "none"}, "run_times": {"this_property": ["r²SCAN single point with band energies, 6 runs (40 atoms, 16 k-points): from 14 s (bands at 24 k-points) to 71 s (bands at 320 k-points) on 16 vCPUs (AMD EPYC), summing to 4.2 min.", "BoltzTraP2, band interpolation and Boltzmann transport (40 atoms, 6 bands, 242 irreducible k-points): 6 s on 4 vCPUs (AMD EPYC).", "Together these used 67 vCPU-minutes."]}}